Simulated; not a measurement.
{"formula": "MoO(PO4)", "space_group": "P-1", "property": "electric field gradients and quadrupole couplings", "method": {"name": "r²SCAN+U (U = 2.7 eV on Mo)", "program": "dft", "known_error": "In our tests on 74 crystals, none a known magnet or with a U, 83 quadrupole couplings lay typically 10% from the measured ones, but small ones can be far off, and in four salts with nearly degenerate d orbitals Fe's Mössbauer splittings were mostly 1.6 to 3 times too large."}, "notes": ["The gradients are for atoms at rest. Vzz is the tensor's principal value of largest size. A coupling is the size of eQVzz/h, for the isotope's tabulated quadrupole moment Q (Stone, IAEA, INDC(NDS)-0833, 2021). A site's number counts its element's sites in the structure's order.", "The gradients are those of the magnetic state, whose order, uneven filling of the orbitals or slight distortion can give a site a gradient or an asymmetry that the structure's symmetry forbids. Where it makes a site's atoms differ, the largest is given. An NQR line leaves out the hyperfine field of that order, which would split it.", "The remaining notes are on the crystal's structure and ground state.", "The gap in r²SCAN+U may be too narrow, but a U on Mo or W can also open a gap in a crystal that is really a metal.", "r²SCAN+U can choose the wrong magnetic order, or give one to a crystal that really has none.", "A U can give moments to a compound with one d electron that really has none, as it does the metal SrVO₃, and VO₂, whose ions really pair."], "caution": "Some of these results are doubtful; see the notes after them.", "structure": {"cell": {"a": 7.179, "b": 7.441, "c": 7.561, "alpha": 88.85, "beta": 90.47, "gamma": 62.53}, "sites": [["Mo", "2i", 0.2013, 0.0388, 0.2692], ["Mo", "2i", 0.2963, 0.4541, 0.7717], ["P", "2i", 0.0291, 0.7379, 0.1051], ["P", "2i", 0.4768, 0.2578, 0.3945], ["O", "2i", 0.0206, 0.7573, 0.6706], ["O", "2i", 0.0536, 0.3987, 0.8104], ["O", "2i", 0.1008, 0.8293, 0.2552], ["O", "2i", 0.1443, 0.094, 0.009], ["O", "2i", 0.2204, 0.6138, 0.9911], ["O", "2i", 0.2968, 0.3787, 0.5201], ["O", "2i", 0.3379, 0.9088, 0.5007], ["O", "2i", 0.394, 0.1641, 0.2546], ["O", "2i", 0.4532, 0.6039, 0.7036], ["O", "2i", 0.4992, 0.2291, 0.8351]], "relaxed_in": "r²SCAN+U (U = 2.7 eV on Mo)", "starting_structure": "a calculated one from the Materials Project"}, "values": {"sites": {"Mo1": {"Vzz_1e21_V_per_m2": 16.9, "asymmetry": 0.22, "isotope": "95Mo", "quadrupole_coupling_size_MHz": 9.0, "highest_NQR_line_MHz": 2.68}, "Mo2": {"Vzz_1e21_V_per_m2": 17.6, "asymmetry": 0.14, "isotope": "95Mo", "quadrupole_coupling_size_MHz": 9.35, "highest_NQR_line_MHz": 2.79}, "P1": {"Vzz_1e21_V_per_m2": -0.95, "asymmetry": 0.73}, "P2": {"Vzz_1e21_V_per_m2": 0.99, "asymmetry": 0.94}, "O1": {"Vzz_1e21_V_per_m2": 1.07, "asymmetry": 0.28, "Vzz_axis": "at 80° to its shortest bond (to Mo)", "isotope": "17O", "quadrupole_coupling_size_MHz": 0.661, "highest_NQR_line_MHz": 0.195}, "O2": {"Vzz_1e21_V_per_m2": 11.2, "asymmetry": 0.27, "Vzz_axis": "towards a neighbouring P", "isotope": "17O", "quadrupole_coupling_size_MHz": 6.93, "highest_NQR_line_MHz": 2.05}, "O3": {"Vzz_1e21_V_per_m2": 10.2, "asymmetry": 0.13, "Vzz_axis": "at 14° to its shortest bond (to P)", "isotope": "17O", "quadrupole_coupling_size_MHz": 6.3, "highest_NQR_line_MHz": 1.88}, "O4": {"Vzz_1e21_V_per_m2": 10.7, "asymmetry": 0.41, "Vzz_axis": "at 13° to its shortest bond (to P)", "isotope": "17O", "quadrupole_coupling_size_MHz": 6.59, "highest_NQR_line_MHz": 1.92}, "O5": {"Vzz_1e21_V_per_m2": 10.1, "asymmetry": 0.37, "Vzz_axis": "at 12° to its shortest bond (to P)", "isotope": "17O", "quadrupole_coupling_size_MHz": 6.23, "highest_NQR_line_MHz": 1.82}, "O6": {"Vzz_1e21_V_per_m2": 10.2, "asymmetry": 0.32, "Vzz_axis": "at 14° to its shortest bond (to P)", "isotope": "17O", "quadrupole_coupling_size_MHz": 6.3, "highest_NQR_line_MHz": 1.86}, "O7": {"Vzz_1e21_V_per_m2": 10.6, "asymmetry": 0.41, "Vzz_axis": "towards a neighbouring P", "isotope": "17O", "quadrupole_coupling_size_MHz": 6.56, "highest_NQR_line_MHz": 1.91}, "O8": {"Vzz_1e21_V_per_m2": 10.1, "asymmetry": 0.14, "Vzz_axis": "at 15° to its shortest bond (to P)", "isotope": "17O", "quadrupole_coupling_size_MHz": 6.25, "highest_NQR_line_MHz": 1.87}, "O9": {"Vzz_1e21_V_per_m2": 11.2, "asymmetry": 0.25, "Vzz_axis": "towards a neighbouring P", "isotope": "17O", "quadrupole_coupling_size_MHz": 6.96, "highest_NQR_line_MHz": 2.06}, "O10": {"Vzz_1e21_V_per_m2": 0.99, "asymmetry": 0.79, "Vzz_axis": "at 69° to its shortest bond (to Mo)", "isotope": "17O", "quadrupole_coupling_size_MHz": 0.611, "highest_NQR_line_MHz": 0.167}}}, "ground_state": {"method": "r²SCAN+U", "program": "dft", "energy_above_hull_meV_per_atom": 12, "magnetic_order": "antiferromagnetic"}, "notes_on_the_results": {"notes": ["By Löwdin's projections, O2's p orbital along the axis of Vzz holds 1.52 electrons, and the two across it 1.78 each on average; O4's p orbital along the axis of Vzz holds 1.52 electrons, and the two across it 1.78 each on average; O9's p orbital along the axis of Vzz holds 1.53 electrons, and the two across it 1.78 each on average. These counts move charge from anions to cations, so they compare only between sites with like neighbours, and to about 0.03 electron. In our tests such counts followed large changes of a gradient, but not always those of about 10%.", "Where the asymmetry is near 1, Vzz's sign and axis say little.", "The remaining notes are on the crystal's structure and ground state.", "Started from a learned potential's guess instead, DFT relaxes the crystal into another form, with space group P2_1/c and 12.40 Å³ per atom, which is 7 meV per atom lower.", "The crystal lies 12 meV per atom above another structure of this formula, one from the Materials Project in space group P4/n.", "The electrons with a U may settle in several states, and this is the lowest that a search found in this cell."]}, "run_times": {"this_property": ["r²SCAN+U single point with electric field gradients (28 atoms, 120 k-points, spin-polarised): 79 s on 16 vCPUs (AMD EPYC).", "r²SCAN+U single point (28 atoms, 120 k-points, spin-polarised): 2.5 min on 16 vCPUs (Intel Xeon).", "Together these used 60 vCPU-minutes."]}}